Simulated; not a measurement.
{"formula": "Pb2ZrTiO6", "space_group": "R3m", "property": "a dopant's or impurity's charge states, levels and formation energy", "of": {"defect": "Ge on Pb's site", "site": ["Pb", "3a", 0, 0, 0]}, "series": ["Guests on Pb's site in Pb2ZrTiO6 (R3m)", "Ge on Pb's site in different crystals"], "results": {"r²SCAN": {"method": {"name": "r²SCAN supercell at one k-point, searched from several starting structures in PBEsol, corrected for its size, and set against HSE06's band edges", "program": "VASP 6.6.1 for the supercells and the alignment of the band edges, and our DFT code for the host's permittivities, gap in HSE06 and competing phases, with our own scripts for the search, the relaxations and the size correction", "known_error": "As it's run here, against 16 measured levels of s and p elements on a site (12 in Si or Ge), this method was 0.09 eV off on average, or 7% of the gap (34% at worst), where guessing mid-gap is 31% off. That passed our mark. It gave no value for 2 more. The tests of the method as it's run here weren't blind: the calculation, and our rules for which values count, were refined after results on those cases had been seen, though nothing was fitted to them. Formation energies were checked only for 8 interstitial 3d metals in Si, and were 0.43 eV (16%) from measured ones on average, and mostly too low.", "formation_energies": "They are VASP's, and aren't shifted to our DFT code's, since no repeat in that code gave one. Only one of the host's elements is set by our DFT code's formation energy of the host. VASP's PAW files here are lighter, and on 247 binary compounds such files' formation energies differed from our DFT code's by 2% on average, but by up to 0.6 eV an ion in oxides."}, "values": {"stable_charges": null, "transition_levels": null, "formation_energy_with_fermi_level_at_valence_band_top_eV": null, "formation_energy_with_fermi_level_in_mid_gap_eV": null}}, "HSE06": {"method": {"name": "HSE06 supercell at one k-point, with the atoms relaxed from where r²SCAN left them after a search in PBEsol, and corrected for its size", "program": "Our DFT code, after the semilocal runs in VASP 6.6.1, with our own scripts for the search, the relaxations and the size correction", "known_error": "As it's run here, against 18 measured levels of s and p elements on a site (13 in Si or Ge), this method was 0.08 eV off on average, or 9% of the gap (36% at worst), and mostly too high, where guessing mid-gap is 32% off. That passed our mark. The tests of the method as it's run here weren't blind: the calculation, and our rules for which values count, were refined after results on those cases had been seen, though nothing was fitted to them."}, "values": {"stable_charges": null, "transition_levels": null}}, "DD-RSH-CAM": {"method": {"name": "DD-RSH-CAM supercell at one k-point, with the atoms relaxed from where r²SCAN left them after a search in PBEsol, and corrected for its size", "program": "Our DFT code, after the semilocal runs in VASP 6.6.1, with our own scripts for the search, the relaxations and the size correction", "known_error": "As it's run here, against 16 measured levels of s and p elements on a site (13 in Si or Ge), this method was 0.10 eV off on average, or 10% of the gap (42% at worst), and mostly too high, where guessing mid-gap is 31% off. That passed our mark. It gave no value for 2 more. The tests of the method as it's run here weren't blind: the calculation, and our rules for which values count, were refined after results on those cases had been seen, though nothing was fitted to them."}, "values": {"stable_charges": null, "transition_levels": null}}}, "agreement": "No functional gave this defect settled charges or levels, so there are none to compare.", "explaining_quantities": {"about": "These are for the first supercell, and the charges that came out stable, except those whose energy is only an estimate. Each functional relaxes from the last one's structure, and stops once it's predicted to gain under 8 meV more (16 in r²SCAN, after its first step), so distances may be a few hundredths of an Å off its own minimum, or still the last one's. One k-point can split bonds that should be equal, by as much as 6% for a soft centre in a narrow gap, and so a splitting of that size doesn't show a real distortion. A guest's move off its site may be false too. Orbitals are Kohn–Sham ones at the supercell's one k-point, which misses the band edges, and count from that functional's own valence-band top with no correction for the cell's charge, so they aren't transition levels. The nearest atoms needn't all be bonded.", "host_band_edges_on_r²SCAN's_structure_with_the_mean_potentials_aligned": {"r²SCAN": {"valence_band_top_eV": 0.0, "conduction_band_bottom_eV": 2.99}, "HSE06": {"valence_band_top_eV": -0.43, "conduction_band_bottom_eV": 3.45}}, "r²SCAN": {"moments_and_shares": "within VASP's atomic spheres", "nearest_atoms_of_the_replaced_atom_Å": {"O": [2.47, 2.47, 2.47, 2.91, 2.91, 2.91, 2.92, 2.92, 2.93]}, "by_charge": {"+2": {"is_settled": false, "nearest_atoms_Å": {"O": [1.81, 1.81, 1.82, 1.83], "Pb": [2.92], "Ti": [3.04, 3.09], "Zr": [3.05, 3.05]}, "guest_off_its_site_Å": 1.54, "largest_move_of_a_host_atom_Å": 0.42, "the_cell's_moment_μB": 0, "highest_filled_orbital": {"eV": -0.27, "percent_on_the_guest": 0}, "lowest_empty_orbital": {"eV": 2.77, "percent_on_the_guest": 25}}, "0": {"is_settled": false, "nearest_atoms_Å": {"O": [1.95, 1.98, 2.0, 3.04, 3.13, 3.13, 3.14, 3.17], "Ti": [2.83]}, "guest_off_its_site_Å": 0.56, "largest_move_of_a_host_atom_Å": 0.23, "the_cell's_moment_μB": 0, "highest_filled_orbital": {"eV": 0.15, "percent_on_the_guest": 36}, "lowest_empty_orbital": {"eV": 3.09, "percent_on_the_guest": 0}}}}, "HSE06": {"moments_and_shares": "Hirshfeld's and Voronoi's, in our DFT code", "nearest_atoms_of_the_replaced_atom_Å": {"O": [2.42, 2.43, 2.43, 2.92, 2.92, 2.92, 2.93, 2.93, 2.93]}, "by_charge": {"+2": {"is_settled": false, "nearest_atoms_Å": {"O": [1.79, 1.8, 1.8, 1.81], "Pb": [2.92], "Ti": [3.04, 3.1], "Zr": [3.05, 3.05]}, "guest_off_its_site_Å": 1.55, "largest_move_of_a_host_atom_Å": 0.42, "the_cell's_moment_μB": 0, "highest_filled_orbital": {"eV": -0.28, "percent_on_the_guest": 0}, "lowest_empty_orbital": {"eV": 3.76, "percent_on_the_guest": 21}}, "0": {"is_settled": false, "nearest_atoms_Å": {"O": [1.93, 1.96, 1.98, 3.07, 3.14, 3.14, 3.15, 3.17], "Ti": [2.85]}, "guest_off_its_site_Å": 0.53, "largest_move_of_a_host_atom_Å": 0.23, "the_cell's_moment_μB": 0, "highest_filled_orbital": {"eV": 0.24, "percent_on_the_guest": 42}, "lowest_empty_orbital": {"eV": 4.07, "percent_on_the_guest": 0}}}}, "DD-RSH-CAM": {"moments_and_shares": "Hirshfeld's and Voronoi's, in our DFT code", "nearest_atoms_of_the_replaced_atom_Å": {"O": [2.4, 2.41, 2.41, 2.93, 2.93, 2.93, 2.94, 2.94, 2.94]}, "by_charge": {"+2": {"is_settled": false, "nearest_atoms_Å": {"O": [1.78, 1.78, 1.79, 1.81], "Pb": [2.9], "Ti": [3.01, 3.1], "Zr": [3.05, 3.05]}, "guest_off_its_site_Å": 1.6, "largest_move_of_a_host_atom_Å": 0.44, "the_cell's_moment_μB": 0, "highest_filled_orbital": {"eV": -0.25, "percent_on_the_guest": 0}, "lowest_empty_orbital": {"eV": 4.33, "percent_on_the_guest": 19}}, "0": {"is_settled": false, "nearest_atoms_Å": {"O": [1.92, 1.95, 1.96, 3.08, 3.14, 3.16, 3.16, 3.18], "Ti": [2.83]}, "guest_off_its_site_Å": 0.52, "largest_move_of_a_host_atom_Å": 0.24, "the_cell's_moment_μB": 0, "highest_filled_orbital": {"eV": 0.39, "percent_on_the_guest": 47}, "lowest_empty_orbital": {"eV": 4.73, "percent_on_the_guest": 0}}}}}, "structure": {"host": {"relaxed_in": "r²SCAN", "relaxed_by": "our DFT code", "cell": {"a": 5.734, "c": 14.243}, "sites": [["Pb", "3a", 0, 0, 0], ["Pb", "3a", 0, 0, 0.4975], ["Zr", "3a", 0, 0, 0.7297], ["Ti", "3a", 0, 0, 0.2297], ["O", "9b", 0.1667, 0.8333, 0.2936], ["O", "9b", 0.1768, 0.8232, 0.7988]], "starting_structure": "a calculated one from the Materials Project"}, "defect_in_r²SCAN": {"supercell_vectors_Å": [[5.734, -6.621, -4.748], [-2.867, 8.276, -4.748], [5.734, 6.621, 4.748]], "the_16_nearest_atoms_from_the_guest_by_charge_Å": {"+2, not settled": [["O", 0.04, 1.43, 1.1], ["O", -1.11, -0.8, 1.19], ["O", 1.35, 0.66, -1.02], ["O", 0.07, -1.52, -1.01], ["Pb", 2.02, -1.1, 1.8], ["Ti", 1.77, -1.02, -2.24], ["Zr", 1.76, 2.47, 0.28], ["Zr", -1.3, -2.74, 0.3], ["Ti", -1.27, 0.75, 2.71], ["O", -2.71, 1.39, 1.55], ["O", -2.74, -1.85, -1.06], ["O", 0.25, -0.29, -3.48], ["O", 0.29, 3.35, -1.12], ["O", 0.29, -0.02, 3.59], ["O", 2.99, -1.76, -1.06], ["O", 0.3, -3.47, 1.33]], "0, not settled": [["O", 1.25, 0.78, 1.28], ["O", 0.04, -1.5, 1.29], ["O", -1.35, 0.68, 1.31], ["Ti", -0.05, 0.0, 2.83], ["O", 2.83, 0.0, -1.11], ["O", 1.42, 2.56, -1.09], ["O", -1.5, 2.52, -1.1], ["O", -1.54, -2.53, -1.04], ["O", 1.46, -2.58, -1.11], ["O", -3.06, 0.0, -1.09], ["Zr", -2.86, 1.63, 0.31], ["Zr", -0.02, -3.3, 0.3], ["Zr", 2.88, 1.64, 0.33], ["Pb", 2.86, -1.7, 1.78], ["O", 1.47, -0.87, -3.4], ["O", 0.06, 1.77, -3.4]]}}}, "notes": {"on all the methods": ["Charges from +2 to −2 were calculated, in a supercell of 60 atoms whose images lie 10.0 Å apart. There, at one mean-value k-point, away from Γ, VASP relaxed 43 defect structures with PBEsol, and then, with r²SCAN, the best at each charge that the defect held. A relaxation stops, often at its first step in the second functional, once it is predicted to gain under 4 meV more in the first or 8 meV in the second (16 after its first step), and that gain is counted. One that runs out of steps may have up to 50 meV left. The size correction (after Kumagai and Oba) uses a static permittivity of 30 to 177 by axis. Each of two sites of Pb had its own search through the charges. The numbers here are for the site Pb1, on which the defect costs least in PBEsol at a charge of 0.", "At a charge of +2 at least one starting structure didn't settle, or moved atoms too far out for this cell, and is left out.", "The levels on the other site are only for information, and are from r²SCAN's energies, counted from HSE06's valence-band top. On Pb2 it costs 0.11 eV more in mid-gap, and has (+2/0) at 1.39 eV.", "An electron that might trap itself beside it wasn't sought.", "Only the nearest neighbours are listed, so longer bonds may be left out.", "An element's sites are numbered in the order in which the structure lists them.", "Every value leaves out spin–orbit coupling, which in r²SCAN narrows the host's gap by 0.03 eV (1%).", "The host was relaxed with its symmetry kept. On a coarser k-mesh that both codes took, VASP's gap with the supercell's PAW files differs from our DFT code's in HSE06 by −0.056 eV (−1.4%), and in DD-RSH-CAM by +0.013 eV (+0.3%). The conduction-band bottom is set by our DFT code's gap, so depths below it from VASP's cells would change by as much against VASP's own.", "DD-RSH-CAM's share of exact exchange comes from the electronic permittivity in r²SCAN, and wasn't made self-consistent. Fitted to the screening in the random-phase approximation on r²SCAN's bands, its inverse range is 1.40 Å⁻¹.", "The search can miss a lower structure. In the quickest 59 settled defects of a random sample, twelve further random starting structures at each charge that they held lowered the least energy at some Fermi level by over 0.1 eV in 8, in r²SCAN's first supercell, and by up to 1.3 eV (26% of that gap). This record's search had no such random structures.", "To scale any error here, 0.1 eV is 2.6% of this crystal's gap in HSE06. The tests and other runs of ours that the methods' notes cite mostly used earlier builds of the programs."], "on r²SCAN": ["The band edges are HSE06's, by our DFT code, 3.9 eV apart, with the top placed by VASP. Aligned by the mean electrostatic potential, HSE06's valence-band top lies 0.43 eV below r²SCAN's, and its conduction-band bottom 0.46 eV above r²SCAN's, whose gap is 2.99 eV with the supercell's settings. Unless it is said below, a deep level stays put while those edges move, so its depth changes by that edge's shift.", "The defect's levels aren't settled, since at a charge of +2 a rearrangement reached the far half of the cell. Started from the same rearrangement, the perfect supercell gains nothing that matters in PBEsol, so the rearrangement is the defect's own, and reaches too far for this cell.", "The study goes on without counting those runs of the defect, so none of the numbers below is settled. As the Fermi level rises through the gap, the defect's charge goes from +2 to 0. (+2/0) lies 1.26 eV above the valence-band top and 2.61 eV below the conduction-band bottom. It takes more than one electron at once (negative U), and there the charge +1 lies 0.39 eV higher.", "At a charge of 0, it has 4 O at 1.95 to 3.04 Å, where Pb had 9 O at 2.44 to 2.92 Å (of which 5 O are now 3.13 to 3.25 Å away), and lies 0.6 Å off the site. At a charge of +2, it has 4 O at 1.81 Å, where Pb had 9 O at 2.44 to 2.92 Å (of which 5 O are now 3.42 to 4.39 Å away), and lies 1.5 Å off the site.", "Formation energy, not settled: 1.36 eV with the Fermi level in mid-gap (−1.17 eV at the valence-band top and 1.36 eV at the conduction-band bottom), under the conditions of growth that favour the defect most, with chemical potentials, counted from the elements at 0 K, of −0.80 eV for Ge and 0.00 eV for Pb, in equilibrium with elemental Pb, solid PbO from the Materials Project and solid Pb₃GeO₅ from the Materials Project. Where the energy is below zero, the defect would form until it had moved the Fermi level. These energies put the crystal 31 meV per atom above its competing phases of other formulas, so it is taken as level with them, which narrows the chemical potentials' range or fixes them.", "At a charge of +2 the defect can capture an electron from the conduction-band bottom, which frees 2.23 eV. Its luminescence isn't settled, since its levels aren't, so these numbers are only for information. The atoms then move, by 6.3 amu^½ Å in mass-weighted distance, and give 1.81 eV to phonons, so the emission peaks at 0.42 eV. Of that relaxation, 0.27 eV is the correction for the cell's size, mostly for the ions' polarisation beyond it. The motion and its forces are only those within the cell. By the forces that set off that motion, the phonons' mean energy is 36 meV, and so the Huang–Rhys factor is 50. That makes the band 0.60 eV wide at half its height in the cold, and 0.77 eV at 300 K. The two states' parabolas cross 0.02 eV up, which is the classical barrier to capture without light. Any error in HSE06's gap passes into these energies. This capture is at the level (+2/+1), 1.65 eV above the valence-band top and 2.23 eV below the conduction-band bottom. That isn't among the levels above, since the state at a charge of +1 misses being stable by 0.39 eV where it comes nearest. In that state, with one unpaired electron and 48% of the atoms' spin on one Ge, it has 4 O at 1.91 to 1.96 Å, where Pb had 9 O at 2.44 to 2.92 Å (of which 5 O are now 3.16 to 3.90 Å away), and lies 1.0 Å off the site.", "These further numbers aren't settled. Another state at a charge of +2 isn't counted, since a rearrangement reached the far half of the cell. If it is counted, then by r²SCAN's own states, at +2, +1 and 0, (+2/0) lies 1.39 eV above the valence-band top.", "The chemical potentials rest on energies at 0 K in r²SCAN, by our DFT code, of the elements, the host and any competing phases, each relaxed within its symmetry and searched for lower magnetic states in small cells. Those phases were picked from lists of known and predicted crystals by earlier calculations and learned potentials' estimates, so one may have been missed. Unmeasured cells that seem to be only the host with a little of the guest weren't counted."], "on HSE06": ["The defect's levels aren't settled, since at a charge of +2 a rearrangement reached the far half of the cell. Started from the same rearrangement, the perfect supercell gains nothing that matters in PBEsol, so the rearrangement is the defect's own, and reaches too far for this cell. The study goes on without counting those runs of the defect, so none of the numbers below is settled.", "Our DFT code then relaxed the perfect cell and four of the defect's structures in HSE06, on the same lattice. The perfect cell's atoms moved by up to 0.04 Å, which gained 0.07 eV, and the defect's structures were given the same moves beforehand. The valence-band top and the gap of 3.92 eV are HSE06's by our DFT code for the crystal's own cell, whose atoms were relaxed likewise, but on a k-mesh and with its symmetry kept. That widened the gap by 0.04 eV.", "At each structure's end our DFT code searched for a lower electronic state, with the net spin free. The atoms were held in that search, so it can miss a state that is lower only once they have moved. For the states that count it found none more than 0.03 eV lower.", "As the Fermi level rises through the gap, the defect's charge goes from +2 to 0. (+2/0) lies 1.44 eV above the valence-band top and 2.48 eV below the conduction-band bottom. It takes more than one electron at once (negative U), and there the charge +1 lies 0.54 eV higher.", "Counting from the valence-band top, the study from r²SCAN's energies, in HSE06's gap of 3.88 eV on r²SCAN's structure, has (+2/0) at 1.26 eV.", "At a charge of 0, it has 3 O at 1.93 to 1.98 Å, where Pb had 3 O at 2.40 Å, and lies 0.5 Å off the site. At a charge of +2, it has 4 O at 1.80 Å, where Pb had 3 O at 2.40 Å (of which 1 O is now 3.43 Å away), and lies 1.6 Å off the site.", "The defect's own relaxation in HSE06 gained 0.09 eV at +2, 0.05 eV at +1 and 0.03 eV at 0.", "These further numbers aren't settled. Another state at a charge of +2 isn't counted, since a rearrangement reached the far half of the cell before the hybrid's own relaxation. If it is counted, then by HSE06's own states, at +2, +1 and 0, the uncounted state at a charge of +2 misses being stable by 0.09 eV."], "on DD-RSH-CAM": ["The defect's levels aren't settled, since at a charge of +2 a rearrangement reached the far half of the cell. Started from the same rearrangement, the perfect supercell gains nothing that matters in PBEsol, so the rearrangement is the defect's own, and reaches too far for this cell. The study goes on without counting those runs of the defect, so none of the numbers below is settled.", "Our DFT code then relaxed the perfect cell and four of the defect's structures in DD-RSH-CAM, on the same lattice. The perfect cell's atoms moved by up to 0.06 Å, which gained 0.17 eV, and the defect's structures were given the same moves beforehand. The valence-band top and the gap of 4.42 eV are DD-RSH-CAM's by our DFT code for the crystal's own cell, whose atoms were relaxed likewise, but on a k-mesh and with its symmetry kept. That widened the gap by 0.05 eV. DD-RSH-CAM's share of exact exchange falls from 100% at short range to 16% at long range, which is the inverse of the crystal's electronic permittivity, and is half way between at 0.3 Å. Where a band edge is made of d levels whose shell isn't full, DD-RSH-CAM's gap can be far too wide: by 1 to 3 eV in the monoxides from MnO to NiO (Liu et al., 2020, J. Phys.: Condens. Matter 32, 015502). In our tests it is 0.7 eV too wide in TiO₂, whose shell is empty, and in LiCoO₂, whose cobalt has no moment, it is 6.5 eV where HSE06 gives 4.2.", "At each structure's end our DFT code searched for a lower electronic state, with the net spin free. The atoms were held in that search, so it can miss a state that is lower only once they have moved. For the states that count it found none more than 0.03 eV lower.", "As the Fermi level rises through the gap, the defect's charge goes from +2 to 0. (+2/0) lies 1.85 eV above the valence-band top and 2.57 eV below the conduction-band bottom. It takes more than one electron at once (negative U), and there the charge +1 lies 0.55 eV higher.", "Counting from the valence-band top, the study from r²SCAN's energies, in HSE06's gap of 3.9 eV, has (+2/0) at 1.26 eV. That puts (+2/0) 2.61 eV below HSE06's conduction-band bottom.", "At a charge of 0, it has 3 O at 1.92 to 1.96 Å, where Pb had 3 O at 2.38 Å, and lies 0.5 Å off the site. At a charge of +2, it has 4 O at 1.79 Å, where Pb had 3 O at 2.38 Å (of which 1 O is now 3.45 Å away), and lies 1.6 Å off the site.", "The defect's own relaxation in DD-RSH-CAM gained 0.21 eV at +2, 0.11 eV at +1 and 0.05 eV at 0.", "These further numbers aren't settled. Another state at a charge of +2 isn't counted, since a rearrangement reached the far half of the cell before the hybrid's own relaxation. If it is counted, then by DD-RSH-CAM's own states, at +2, +1 and 0, the uncounted state at a charge of +2 misses being stable by 0.37 eV."]}, "run_times": ["HSE06 single point, with a search for lower states, in our DFT code (60 atoms): 232 s on 8 vCPUs (AMD EPYC).", "HSE06 relaxation, with a search for lower states, in our DFT code, 5 runs (60 atoms): 218 to 1,379 s each on 8 vCPUs (AMD EPYC, Intel Xeon).", "HSE06 band edges of the host in our DFT code (10 atoms): 26 s on 16 vCPUs (AMD EPYC).", "HSE06 relaxation of the host's own cell in our DFT code (10 atoms): 149 s on 8 vCPUs (Intel Xeon).", "HSE06 band edges of the host in our DFT code (10 atoms): 80 s on 8 vCPUs (Intel Xeon).", "DD-RSH-CAM single point, with a search for lower states, in our DFT code (60 atoms): 562 s on 8 vCPUs (AMD EPYC).", "DD-RSH-CAM relaxation, with a search for lower states, in our DFT code, 5 runs (60 atoms): 348 to 1,832 s each on 8 vCPUs (AMD EPYC, Intel Xeon).", "DD-RSH-CAM band edges of the host in our DFT code (10 atoms): 46 s on 16 vCPUs (AMD EPYC).", "DD-RSH-CAM relaxation of the host's own cell in our DFT code (10 atoms): 126 s on 8 vCPUs (AMD EPYC).", "DD-RSH-CAM band edges of the host in our DFT code (10 atoms): 94 s on 8 vCPUs (AMD EPYC)."]}